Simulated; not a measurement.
{"formula": "ZrTi2Al4", "space_group": "I4/mmm", "property": "electric field gradients and quadrupole couplings", "method": {"name": "r²SCAN", "program": "dft", "known_error": "In our tests on 74 crystals, none a known magnet or with a U, 83 quadrupole couplings lay typically 10% from the measured ones, but small ones can be far off, and in four salts with nearly degenerate d orbitals Fe's Mössbauer splittings were mostly 1.6 to 3 times too large."}, "notes": ["The gradients are for atoms at rest. Vzz is the tensor's principal value of largest size. A coupling is the size of eQVzz/h, for the isotope's tabulated quadrupole moment Q (Stone, IAEA, INDC(NDS)-0833, 2021).", "The gradients are those of the magnetic state, whose order, uneven filling of the orbitals or slight distortion can give a site a gradient or an asymmetry that the structure's symmetry forbids. Where it makes a site's atoms differ, the largest is given. An NQR line leaves out the hyperfine field of that order, which would split it."], "caution": "Some of these results are doubtful; see the notes after them.", "values": {"sites": {"Zr": {"Vzz_1e21_V_per_m2": 3.9, "asymmetry": 0.38, "isotope": "91Zr", "quadrupole_coupling_size_MHz": 16.6, "highest_NQR_line_MHz": 4.85}, "Ti": {"Vzz_1e21_V_per_m2": -3.08, "asymmetry": 0.12, "isotope": "49Ti", "quadrupole_coupling_size_MHz": 18.4, "highest_NQR_line_MHz": 3.93}, "Al": {"Vzz_1e21_V_per_m2": -2.34, "asymmetry": 0.14, "Vzz_axis": "at right angles to c", "isotope": "27Al", "quadrupole_coupling_size_MHz": 8.31, "highest_NQR_line_MHz": 2.48}}}, "structure": {"cell": {"a": 6.691, "c": 5.37}, "sites": [["Zr", "2a", 0, 0, 0], ["Ti", "4d", 0, 0.5, 0.25], ["Al", "8h", 0.3049, 0.3049, 0]], "relaxed_in": "r²SCAN", "starting_structure": "a calculated one from the Alexandria database"}, "ground_state": {"method": "r²SCAN", "program": "dft", "energy_above_hull_meV_per_atom": 31, "magnetic_order": "antiferromagnetic", "kind_of_order_is_decided_in_this_method": false}, "notes_on_the_results": {"notes": ["Among the atoms of Al, Vzz lies along 2 different directions.", "By Löwdin's projections, Al's p orbital along the axis of Vzz holds 0.90 electrons, and the two across it 0.79 each on average. These counts move charge from anions to cations, so they compare only between sites with like neighbours, and to about 0.03 electron. In our tests an imbalance of under 0.2 electron followed the gradient poorly.", "At Zr and Ti, a coarser mesh of k-points may change the gradient by up to a quarter, or by 0.04 × 10²¹ V/m² where it is small.", "The remaining notes are on the crystal's structure and ground state.", "The magnetic order is undecided, since the lowest states are too close to rank with confidence. DFT often gives a metal weak moments that the real one lacks, so this one's may not be real.", "In its magnetic order, a distortion strains the crystal by up to 0.5% and shifts atoms by up to 0.02 Å, which is averaged out in the structure that is given."]}, "run_times": {"this_property": ["r²SCAN single point with electric field gradients, 2 runs (14 atoms, spin-polarised): 27 s (405 k-points) and 36 s (768 k-points) on 16 vCPUs (AMD EPYC).", "r²SCAN single point (14 atoms, 384 k-points, spin-polarised): 31 s on 16 vCPUs (AMD EPYC).", "Together these used 25 vCPU-minutes."]}}